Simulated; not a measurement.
{"formula": "ZrSe2", "space_group": "P-3m1", "property": "the optical frequencies, with the atoms that move in each", "method": {"name": "lattice dynamics at Γ, starting from the crystal as relaxed in optB88-vdW", "program": "VASP 6.6.1", "run_in": "optB88-vdW", "as_run": ["VASP calculated the vibrations at Γ from displacements in optB88-vdW, for the relaxed crystal."], "in_general": "The harmonic frequencies at the zone centre of the primitive cell are calculated in the ground state's own method and magnetic order, for a metal or an insulator. They leave out the longitudinal shift, anharmonicity and the rest of the zone, so they can't show that a crystal is stable. Against 15 or more crystals' measurements, r²SCAN's and HSE06's highest frequency was typically 2 or 3% off, more if soft. Our DFT code gives the force constants, or VASP the forces on displaced atoms, from which our own scripts take them. The scripts impose the crystal's symmetry and the acoustic sum rule, and find the modes."}, "notes": ["VASP calculated the vibrations at Γ from displacements in optB88-vdW, for the relaxed crystal."], "structure": {"cell": {"a": 3.793, "c": 6.204}, "sites": [["Zr", "1a", 0, 0, 0], ["Se", "2d", "1/3", "2/3", 0.2564]], "relaxed_in": "optB88-vdW", "starting_structure": "a calculated one from the Materials Project"}, "values": {"lowest_optical_vibration_at_Γ_in_cm⁻¹": 95, "highest_vibration_at_Γ_without_the_longitudinal_shift_in_cm⁻¹": 240}, "notes_on_the_results": {"notes": ["Optical vibrations at Γ in cm⁻¹, each with the element that has the largest share of its kinetic energy: 95 (×2, 63% Zr), 142 (×2, 100% Se), 189 (100% Se), 240 (63% Zr). In a polar crystal these are the transverse frequencies.", "Each element's frequency in cm⁻¹, if one of its atoms moved in every primitive cell, all in step, with the other atoms held, as a root mean square over sites and directions: Zr 127 and Se 132. That leaves out the forces between an atom and its own copies, the nearest 3.8 Å away, so an atom that moved alone could be far faster. The root mean square of all the frequencies at Γ, with the three acoustic ones as zero, is 130 cm⁻¹."]}, "run_times": {"this_calculation": ["VASP, optB88-vdW forces in one displaced cell for Γ phonons, 4 runs (3 atoms, 320 k-points): 42 s to 6.4 min each on 16 vCPUs (AMD EPYC), summing to 11 min."]}}